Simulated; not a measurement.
{"formula": "Ca2CuZn3Ga4", "space_group": "P-4m2", "property": "relaxed structure and formation energy", "method": {"name": "r²SCAN", "program": "dft", "known_error": "On alloys and other crystals with few anions or none in our tests, it missed measured formation enthalpies by 0.05 eV per atom and volumes by 1.5% on average. Its competing phases and elements may have used any of our builds. Put on one zero, their energies agreed within 0.13 meV per atom in nine of ten, but about one magnetic run in fifty ended in another state."}, "notes": ["A learned potential took the relaxation's first steps, and DFT finished it. No distortion of lower symmetry was looked for, except any that an order of spins or orbitals brings, so the crystal may be unstable against one.", "The hull is built from a list of measured and predicted phases of these elements, in the same method. Most of those were relaxed by a learned potential and then loosely by DFT, which in a few left the potential's cell as it was.", "In our tests the cohesive energies of 22 transition metals missed by 0.4 eV per atom on average, and a compound carries its elements' errors in proportion.", "The states at the Fermi level are averaged over about 0.1 eV.", "A label such as Zn1 counts that element's sites, in the structure's order.", "The formation energy is relative to fcc Ca, fcc Cu, hcp Zn and α-Ga.", "Our list of phases has no other structure of this formula, so none was compared."], "structure": {"cell": {"a": 4.163, "c": 10.674}, "sites": [["Ca", "2g", 0, 0.5, 0.243], ["Cu", "1a", 0, 0, 0], ["Zn", "1b", 0.5, 0.5, 0], ["Zn", "2g", 0, 0.5, 0.6409], ["Ga", "1c", 0.5, 0.5, 0.5], ["Ga", "1d", 0, 0, 0.5], ["Ga", "2g", 0, 0.5, 0.8728]], "relaxed_in": "r²SCAN", "before_relaxation": {"source": "a calculated one from the Alexandria database", "space_group": "P-4m2", "cell": {"a": 4.235, "c": 10.758}, "sites": [["Ca", "2g", 0, 0.5, 0.2432], ["Cu", "1a", 0, 0, 0], ["Zn", "1b", 0.5, 0.5, 0], ["Zn", "2g", 0, 0.5, 0.6406], ["Ga", "1c", 0.5, 0.5, 0.5], ["Ga", "1d", 0, 0, 0.5], ["Ga", "2g", 0, 0.5, 0.8734]]}}, "values": {"formation_energy_eV_per_atom": -0.367, "energy_above_hull_meV_per_atom": 44, "cohesive_energy_eV_per_atom": 2.75, "band_gap_eV": 0.0, "states_at_fermi_level_per_eV_per_atom": 0.37, "unenhanced_sommerfeld_coefficient_mJ_per_K2_per_mol_of_atoms": 0.87, "density_g_per_cm3": 5.55, "volume_Å3_per_atom": 18.5, "magnetic_order": "none", "dimensions_of_bonding": 3, "is_polar": false, "nearest_neighbours_Å": {"Zn–Ga": 2.48, "Cu–Ga": 2.49, "Ca–Ga": 3.19}, "neighbours": {"Ca": "8 Ga (4 at 3.19 and 4 at 3.44 Å), 6 Zn (4 at 3.19 and 2 at 3.33 Å) and 2 Cu at 3.33 Å", "Cu": "4 Ga at 2.49 Å, 4 Zn at 2.94 Å and 4 Ca at 3.33 Å [distorted cuboctahedron]", "Zn1": "4 Ga at 2.49 Å, 4 Cu at 2.94 Å and 4 Ca at 3.33 Å [distorted cuboctahedron]", "Zn2": "5 Ga (1 at 2.48 and 4 at 2.57 Å) and 4 Ca at 3.19 Å", "Ga1 and Ga2": "4 Zn at 2.57 Å, 4 Ga at 2.94 Å and 4 Ca at 3.44 Å [distorted cuboctahedron]", "Ga3": "3 Zn (1 at 2.48 and 2 at 2.49 Å), 2 Cu at 2.49 Å and 4 Ca at 3.19 Å"}, "lowest_mixture_of_other_formulas": [{"formula": "CaGa2", "space_group": "P6_3/mmc", "share_of_atoms": 0.39, "formation_energy_eV_per_atom": -0.601, "structure_is_from": "the Materials Project"}, {"formula": "CaZn2Ga2", "space_group": "I4/mmm", "share_of_atoms": 0.35, "formation_energy_eV_per_atom": -0.409, "structure_is_from": "Alexandria"}, {"formula": "Cu5Zn8", "space_group": "I-43m", "share_of_atoms": 0.26, "formation_energy_eV_per_atom": -0.126, "structure_is_from": "the Materials Project"}], "energy_above_that_mixture_meV_per_atom": 44}, "notes_on_the_results": {"notes": ["No lower state came from starting with parallel spins."]}, "run_times": {"relaxation_and_ground_state": ["The learned potential PET-MAD, first guess at the structure, which DFT may not use (10 atoms): 14 s on 4 vCPUs (AMD EPYC).", "r²SCAN single point, 5 runs (10 atoms): from 11 s (196 k-points, light settings) to 24 s (486 k-points) on 4 vCPUs (AMD EPYC), summing to 83 s.", "r²SCAN relaxation (10 atoms, 196 k-points, 6 steps): 24 s on 4 vCPUs (AMD EPYC).", "r²SCAN relaxation (10 atoms, 486 k-points, 8 steps): 24 s on 16 vCPUs (AMD EPYC).", "r²SCAN single point with band energies (10 atoms, 256 k-points, bands at 126 k-points): 14 s on 16 vCPUs (AMD EPYC).", "Together these used 18 vCPU-minutes."]}}